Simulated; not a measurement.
{"material": "amorphous SiO₂/largely crystalline HfO₂ with an oxide layer of 75% Ca and 25% In", "family": "dipole layers between amorphous silica and largely crystalline hafnia", "design": {"dopant": "In", "codopant": "Ca", "share": 75}, "added_cations_1e14_per_cm2": {"Ca": 5.44, "In": 1.81}, "method": "Learned potentials made this structure. NEP89 quenched the two films, and PET-MAD relaxed them, and then, with every mass set to 25 u, melted the middle of the stack at 5000 K, held it at 3200 K for 4.5 ps, cooled it to 1400 K in 9 ps and then to 100 K, and relaxed it. r²SCAN at 500 eV (PAW, Γ point, dipole correction) then relaxed it for up to 12 steps, towards 0.12 eV/Å. Atoms tagged 0 stayed where the potentials put them, and those tagged 2 moved as one body. The undoped stacks' and crystalline oxides' values were calculated beforehand in the DFT code, with the same PAW files. A threshold shift is the vacuum step of a blank, which is the same stack with a layer of HfO₂, less this stack's.", "check_against_measurements": "This method missed its check: for six elements, differences between mean shifts were 0.32 V off, where 0.25 was allowed and predicting no change gives 0.44. That supports a large change's direction, and not its size. The other quantities are unchecked. No measured shift was compared for Ca. No measured shift was compared for In.", "limits": "There is no silicon channel, gate metal or fixed charge, and the layer was put at the interface by hand. The potentials have no explicit long-range electrostatics. PET-MAD's energies favour large dipoles more than r²SCAN's do, so it probably exaggerates differences between layers. The slab's free faces can set its gap. The melt's height is fixed by an assumed volume for each oxide, which the added thickness mostly repeats.", "note": "This is one small glass. Its step scatters from glass to glass by 0.6 to 1.2 V, depending on the layer, so only the mean of many is a prediction. A state's shares are as the DFT code divides it among the atoms, and another division would give other shares.", "zero_of_the_shifts": "The blank only adds HfO₂ to HfO₂, which should shift nothing, yet its vacuum step lies 0.26 ± 0.05 V from that of the stack with no layer, for an unknown cause. So the zero of these shifts is unsure by about that much, and those from the blank were mostly more negative than the measured ones.", "threshold_shift_of_all_cells_V": {"mean": -0.703, "standard_error": 0.071, "cells": 127, "mean_from_the_stack_with_no_layer": -0.442}, "r2SCAN": {"vacuum_step_hafnia_less_silica_eV": -0.933, "slab_gap_eV": 3.982, "highest_filled_state_shares": {"O": 0.95, "Si": 0.0, "Hf": 0.03, "Ca": 0.01, "In": 0.01}, "lowest_empty_state_shares": {"O": 0.57, "Si": 0.08, "Hf": 0.11, "Ca": 0.09, "In": 0.14}, "threshold_shift_V": -1.452, "largest_force_left_eV_per_angstrom": 0.109, "dopants": {"Ca": {"effective_coordination_number": 4.42, "oxygen_bond_angstrom": 2.335, "share_of_its_oxygens_on_Si": 0.48, "share_of_its_oxygens_on_Hf": 0.74}, "In": {"effective_coordination_number": 5.25, "oxygen_bond_angstrom": 2.165, "share_of_its_oxygens_on_Si": 0.27, "share_of_its_oxygens_on_Hf": 0.73}}, "Si_O_Si_bridges": 41, "oxygens_on_one_Si": 14, "O_O_bonds": 0}, "structure_from_the_learned_potentials": {"cell_angstrom": [10.5, 10.5, 29.0], "elements": "O Si Si Si O O O Si O O O Si Si O Si O Si Si Si O Si O O Si O O O Si Si O O O O O Si O O Si O O Si O O O O Si O O Si O O O O Si O Si O O O Si Si O O Si O O O O O O O O Hf O O Hf O O O O Hf O O Hf Hf O Hf O O O Hf O Hf O O O O O Hf O Hf O O O Hf O O Hf O O Hf Hf O O Hf O O O O Hf Hf O O O O Hf O Hf O O Hf O O O Hf O O O Hf O Hf O O Hf O Ca O Ca In O O In O O Ca O O O Ca Ca Ca", "tags": "11100011111001000110111001011001110001011000001100101011000001110010000121212211121221122211111221212111221211112122221122111122221211222222112111111111111111111", "positions_angstrom": [[4.037, 9.993, 11.541], [4.018, 4.417, 11.634], [6.419, 7.365, 9.319], [1.159, 3.825, 6.1], [6.919, 7.622, 6.116], [6.469, 1.469, 6.337], [10.22, 4.146, 10.045], [10.417, 4.586, 11.624], [2.12, 2.58, 14.54], [5.555, 0.648, 9.862], [5.476, 4.612, 12.254], [8.874, 3.632, 6.426], [10.361, 4.846, 8.601], [3.806, 2.492, 16.469], [3.841, 4.795, 5.904], [1.033, 4.197, 7.687], [7.846, 0.888, 7.015], [7.144, 0.84, 10.1], [4.674, 9.826, 10.025], [4.77, 3.497, 5.505], [9.042, 10.038, 11.716], [9.954, 0.453, 10.648], [3.322, 5.895, 12.165], [8.081, 8.376, 7.0], [1.217, 0.791, 8.337], [8.963, 5.025, 12.156], [1.856, 8.238, 7.518], [1.925, 6.732, 12.467], [0.531, 10.426, 9.542], [8.982, 2.022, 6.719], [10.392, 9.069, 8.97], [8.95, 0.064, 13.246], [5.384, 8.389, 10.028], [10.482, 6.182, 16.514], [2.26, 1.358, 7.234], [3.602, 4.779, 7.503], [3.718, 9.927, 8.728], [8.108, 2.765, 16.384], [2.317, 4.683, 5.312], [7.545, 10.051, 11.053], [2.461, 9.928, 11.854], [7.567, 8.204, 8.559], [1.594, 2.268, 6.086], [10.159, 4.002, 5.474], [4.715, 6.122, 5.582], [6.066, 3.047, 6.388], [3.16, 3.108, 12.115], [7.423, 2.126, 10.96], [0.318, 7.854, 7.993], [0.245, 6.421, 8.767], [9.534, 8.488, 11.848], [8.157, 9.908, 6.459], [1.967, 0.728, 12.781], [4.162, 3.597, 8.446], [0.616, 3.289, 12.397], [3.122, 3.587, 15.474], [7.372, 3.883, 5.864], [3.384, 2.216, 8.047], [7.768, 0.681, 8.6], [3.17, 9.232, 7.351], [5.41, 7.195, 6.592], [4.144, 4.132, 9.996], [7.15, 6.424, 10.376], [1.924, 2.439, 12.923], [5.585, 6.609, 8.107], [2.811, 0.039, 6.458], [1.785, 10.024, 10.437], [9.612, 7.793, 6.872], [8.996, 4.578, 7.748], [4.389, 8.449, 6.66], [5.712, 3.369, 7.96], [8.592, 4.095, 15.633], [4.235, 10.494, 23.26], [6.431, 5.89, 15.594], [5.707, 10.496, 21.875], [2.944, 0.18, 19.378], [2.942, 8.752, 23.632], [8.227, 6.994, 21.68], [6.757, 0.005, 17.848], [4.268, 4.957, 19.289], [0.234, 1.957, 18.319], [8.23, 3.495, 21.682], [3.931, 7.227, 15.209], [4.235, 3.495, 23.262], [6.819, 5.248, 22.166], [4.201, 4.288, 14.548], [2.074, 6.813, 15.792], [5.702, 6.996, 21.872], [0.136, 1.745, 23.683], [0.135, 8.746, 23.685], [5.427, 1.261, 17.011], [9.314, 1.556, 19.596], [8.052, 3.346, 19.59], [6.887, 1.755, 20.107], [1.817, 5.234, 20.024], [2.982, 10.496, 21.674], [5.383, 8.744, 23.688], [4.876, 7.388, 18.532], [9.487, 3.495, 23.263], [2.13, 6.889, 17.914], [1.568, 5.25, 22.161], [1.711, 1.73, 20.073], [6.985, 1.892, 15.596], [2.273, 4.796, 16.175], [1.572, 1.747, 22.159], [0.451, 6.998, 21.87], [9.427, 1.883, 16.794], [6.822, 1.745, 22.168], [1.671, 3.382, 18.146], [10.213, 6.745, 19.177], [8.515, 6.062, 15.855], [8.322, 7.205, 19.474], [5.707, 3.496, 21.875], [7.314, 5.273, 19.906], [1.571, 8.748, 22.158], [0.456, 10.497, 21.869], [0.133, 5.247, 23.685], [5.38, 5.246, 23.688], [9.3, 9.151, 18.864], [3.095, 3.405, 19.586], [9.485, 6.996, 23.262], [8.233, 10.489, 21.682], [7.762, 6.872, 17.593], [7.059, 8.724, 20.094], [8.795, 7.238, 14.345], [7.895, 10.491, 19.477], [2.98, 3.498, 21.678], [9.49, 10.493, 23.261], [8.193, 5.248, 23.636], [8.196, 1.748, 23.637], [0.698, 5.258, 18.191], [2.94, 5.251, 23.632], [3.984, 10.206, 17.717], [4.211, 1.818, 19.133], [6.82, 8.746, 22.165], [2.975, 7.005, 21.676], [0.454, 3.498, 21.87], [2.943, 1.748, 23.631], [4.232, 6.997, 23.26], [5.383, 1.745, 23.688], [3.35, 6.815, 19.537], [2.141, 8.76, 19.858], [8.193, 8.745, 23.638], [5.192, 6.042, 14.086], [0.875, 5.921, 11.536], [10.327, 8.76, 14.088], [1.318, 6.648, 13.948], [5.916, 5.418, 17.861], [0.672, 8.612, 18.175], [1.371, 0.279, 17.971], [1.259, 8.738, 16.032], [8.083, 7.02, 12.29], [7.134, 3.186, 17.718], [2.079, 8.418, 12.416], [7.194, 4.227, 10.791], [5.088, 0.095, 15.424], [9.725, 3.951, 18.652], [6.238, 7.335, 13.076], [5.5, 8.627, 16.833], [6.752, 0.65, 13.762], [2.688, 0.215, 15.922]]}, "structure_after_r2SCAN": {"cell_angstrom": [10.5, 10.5, 29.0], "elements": "O Si Si Si O O O Si O O O Si Si O Si O Si Si Si O Si O O Si O O O Si Si O O O O O Si O O Si O O Si O O O O Si O O Si O O O O Si O Si O O O Si Si O O Si O O O O O O O O Hf O O Hf O O O O Hf O O Hf Hf O Hf O O O Hf O Hf O O O O O Hf O Hf O O O Hf O O Hf O O Hf Hf O O Hf O O O O Hf Hf O O O O Hf O Hf O O Hf O O O Hf O O O Hf O Hf O O Hf O Ca O Ca In O O In O O Ca O O O Ca Ca Ca", "tags": "11100011111001000110111001011001110001011000001100101011000001110010000121212211121221122211111221212111221211112122221122111122221211222222112111111111111111111", "positions_angstrom": [[4.061, 9.926, 11.517], [4.11, 4.324, 11.604], [6.445, 7.327, 9.313], [1.159, 3.825, 6.1], [6.919, 7.622, 6.116], [6.469, 1.469, 6.337], [10.22, 4.094, 10.018], [10.521, 4.512, 11.591], [2.243, 2.461, 14.486], [5.594, 0.592, 9.883], [5.599, 4.517, 12.15], [8.874, 3.632, 6.426], [10.361, 4.846, 8.601], [4.14, 2.323, 16.256], [3.841, 4.795, 5.904], [1.033, 4.197, 7.687], [7.846, 0.888, 7.015], [7.18, 0.794, 10.111], [4.698, 9.781, 10.006], [4.77, 3.497, 5.505], [9.15, 9.982, 11.673], [10.014, 0.467, 10.637], [3.452, 5.817, 12.066], [8.081, 8.376, 7.0], [1.217, 0.791, 8.337], [9.088, 4.972, 12.157], [1.856, 8.238, 7.518], [2.043, 6.614, 12.364], [0.564, 10.408, 9.532], [8.982, 2.022, 6.719], [10.392, 9.069, 8.97], [9.091, -0.051, 13.21], [5.407, 8.344, 10.026], [10.744, 5.952, 16.327], [2.26, 1.358, 7.234], [3.602, 4.779, 7.503], [3.718, 9.927, 8.728], [8.404, 2.494, 16.163], [2.317, 4.683, 5.312], [7.63, 10.004, 11.046], [2.491, 9.829, 11.814], [7.567, 8.204, 8.559], [1.594, 2.268, 6.086], [10.159, 4.002, 5.474], [4.715, 6.122, 5.582], [6.066, 3.047, 6.388], [3.267, 2.998, 12.076], [7.444, 2.06, 11.004], [0.318, 7.854, 7.993], [0.245, 6.421, 8.767], [9.671, 8.44, 11.733], [8.157, 9.908, 6.459], [2.014, 0.635, 12.732], [4.162, 3.597, 8.446], [0.721, 3.208, 12.341], [3.321, 3.416, 15.374], [7.372, 3.883, 5.864], [3.384, 2.216, 8.047], [7.768, 0.681, 8.6], [3.17, 9.232, 7.351], [5.41, 7.195, 6.592], [4.136, 4.101, 9.974], [7.213, 6.366, 10.325], [2.017, 2.344, 12.878], [5.585, 6.609, 8.107], [2.811, 0.039, 6.458], [1.799, 9.911, 10.408], [9.612, 7.793, 6.872], [8.996, 4.578, 7.748], [4.389, 8.449, 6.66], [5.712, 3.369, 7.96], [8.885, 3.831, 15.42], [4.62, 10.171, 23.025], [6.7, 5.625, 15.371], [6.092, 10.172, 21.64], [3.276, -0.136, 19.158], [3.327, 8.429, 23.397], [8.612, 6.671, 21.446], [7.067, -0.272, 17.606], [4.582, 4.651, 19.019], [0.547, 1.643, 18.08], [8.616, 3.172, 21.447], [4.164, 7.085, 15.049], [4.62, 3.172, 23.028], [7.204, 4.925, 21.932], [4.268, 4.218, 14.378], [2.318, 6.623, 15.612], [6.087, 6.673, 21.638], [0.521, 1.422, 23.448], [0.52, 8.423, 23.451], [5.715, 1.013, 16.842], [9.652, 1.233, 19.371], [8.405, 3.031, 19.366], [7.234, 1.443, 19.869], [2.16, 4.906, 19.772], [3.367, 10.173, 21.44], [5.768, 8.421, 23.453], [5.191, 7.097, 18.308], [9.872, 3.172, 23.028], [2.426, 6.658, 17.714], [1.954, 4.926, 21.926], [2.077, 1.418, 19.846], [7.243, 1.65, 15.406], [2.48, 4.603, 16.138], [1.957, 1.424, 21.925], [0.836, 6.675, 21.635], [9.718, 1.599, 16.567], [7.207, 1.422, 21.933], [2.0, 3.03, 17.912], [10.54, 6.435, 18.956], [8.806, 5.808, 15.651], [8.657, 6.877, 19.26], [6.092, 3.173, 21.641], [7.659, 4.956, 19.686], [1.956, 8.424, 21.924], [0.841, 10.174, 21.634], [0.519, 4.924, 23.451], [5.765, 4.923, 23.454], [9.6, 8.844, 18.599], [3.431, 3.088, 19.341], [9.87, 6.673, 23.028], [8.618, 10.166, 21.448], [8.067, 6.55, 17.386], [7.399, 8.409, 19.857], [8.994, 7.127, 14.239], [8.21, 10.177, 19.237], [3.365, 3.174, 21.444], [9.875, 10.17, 23.027], [8.578, 4.925, 23.402], [8.581, 1.424, 23.403], [1.044, 4.936, 17.939], [3.325, 4.928, 23.397], [4.294, 9.905, 17.497], [4.564, 1.513, 18.864], [7.206, 8.423, 21.931], [3.36, 6.682, 21.442], [0.84, 3.175, 21.636], [3.328, 1.425, 23.396], [4.617, 6.674, 23.026], [5.769, 1.422, 23.454], [3.676, 6.506, 19.304], [2.47, 8.46, 19.661], [8.578, 8.422, 23.404], [5.408, 5.895, 13.94], [1.006, 5.814, 11.41], [10.477, 8.68, 14.038], [1.456, 6.417, 13.83], [6.246, 5.112, 17.642], [0.979, 8.316, 17.994], [1.693, -0.032, 17.76], [1.524, 8.514, 15.833], [8.229, 6.986, 12.213], [7.457, 2.905, 17.515], [2.15, 8.305, 12.37], [7.368, 4.168, 10.755], [5.321, -0.115, 15.226], [10.072, 3.631, 18.42], [6.391, 7.29, 12.997], [5.812, 8.365, 16.611], [6.867, 0.493, 13.568], [3.01, -0.099, 15.709]]}, "run_times": ["melt and quench of 2 cells with the learned potential PET-MAD, 64 runs (161 atoms): 2,178 to 7,550 s each on 4 vCPUs (AMD EPYC, Intel Xeon).", "r²SCAN relaxation, 127 runs (161 atoms): 115 to 838 s each on 16 vCPUs (AMD EPYC, Intel Xeon).", "HSE06 single point, 4 runs (161 atoms): 594 to 730 s each on 16 vCPUs (AMD EPYC)."]}